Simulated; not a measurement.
{"series": "Permittivity and gap: perovskite BaTiO₃ with n times 1 La for Ba and 1 Ga for Ti, with its cations in a quasi-random order, stress-free", "what_changes": "the share", "about": "These values are gathered from the members' own records, and the series may have further members that aren't given here. A pair of members is compared in the methods that have both. The methods disagree on it if two put it in opposite orders, each by more than any stated margin, and it's otherwise too close to tell if one is within that margin. Signs are counted likewise. A percentage is null where the mean size is within the margin. Agreement between methods doesn't show that they're right.", "quantities": [{"quantity": "1000 over the mean static permittivity", "methods_and_checks": [{"for": ["n = 0"], "about": "DFT in VASP at 0 K, in small ordered cells, from structures that the learned potential PET-MAD proposed. Each functional has its own relaxations. A ferroelectric cell's permittivity is that of one frozen domain. So a dopant or strain that makes it more polar can lower it here, and yet raise it at room temperature, by bringing the Curie point nearer. No such permittivity has a check against measurements. Of the checks against measurements that bear on such cells, r²SCAN+rVV10 passed 2 and missed 2, as the members' records say."}, {"for": ["n = 1 in 8 formula units, Ba₇LaTi₇GaO₂₄", "n = 2 in 8 formula units, Ba₆La₂Ti₆Ga₂O₂₄", "n = 4 in 8 formula units, Ba₄La₄Ti₄Ga₄O₂₄"], "about": "DFT in VASP at 0 K, in small ordered cells, from structures that the learned potential PET-MAD proposed. Each functional has its own relaxations. A ferroelectric cell's permittivity is that of one frozen domain. So a dopant or strain that makes it more polar can lower it here, and yet raise it at room temperature, by bringing the Curie point nearer. No such permittivity has a check against measurements. Of the checks against measurements that bear on such cells, r²SCAN+rVV10 passed 2 and missed 3, as the members' records say. It missed the check of changes with doping and alloying. A doped cell is one arrangement in one shape of cell, either of which can decide the sign of a change."}], "members": [{"member": "n = 0", "note": "By formal charges, its ions' shifts give a polarisation in µC/cm² of 23.4 in r²SCAN+rVV10, 22.7 in PBEsol and 17.7 in the LDA. Its own record lists a doubt.", "r²SCAN+rVV10": 20.5, "PBEsol": 17.9, "LDA": 11.2}, {"member": "n = 1 in 8 formula units, Ba₇LaTi₇GaO₂₄", "note": "By formal charges, its ions' shifts give a polarisation in µC/cm² of 16.4 in r²SCAN+rVV10, 16.5 in PBEsol and 11 in the LDA. Its own record lists a doubt.", "r²SCAN+rVV10": 13.5, "PBEsol": 12.0, "LDA": 6.6}, {"member": "n = 2 in 8 formula units, Ba₆La₂Ti₆Ga₂O₂₄", "note": "As the cell repeats, its added La and Ga atoms form endless rows of sites under 4 Å apart. By formal charges, its ions' shifts give a polarisation in µC/cm² of 12.1 in r²SCAN+rVV10, 13 in PBEsol and 8.7 in the LDA. Its own record lists a doubt.", "r²SCAN+rVV10": 8.5, "PBEsol": 7.5, "LDA": 5.2}, {"member": "n = 4 in 8 formula units, Ba₄La₄Ti₄Ga₄O₂₄", "note": "As the cell repeats, its added La and Ga atoms form an endless network of sites under 4 Å apart. By formal charges, its ions' shifts give a polarisation in µC/cm² of 5.8 in r²SCAN+rVV10, 6.5 in PBEsol and 5 in the LDA. Its own record lists a doubt.", "r²SCAN+rVV10": 13.3, "PBEsol": 13.1, "LDA": 15.9}], "agreement": {"margin": 0.4, "all methods": {"on_each_member's_sign": {"agree": 4, "disagree": 0}, "on_each_pair's_order": {"agree": 4, "disagree": 1, "too_close_to_tell": 1}}, "PBEsol against r²SCAN+rVV10": {"on_each_member's_sign": {"agree": 4, "disagree": 0}, "on_each_pair's_order": {"agree": 5, "disagree": 0, "too_close_to_tell": 1}, "mean_difference": -1.33, "mean_absolute_difference_as_percent_of_the_mean_size": 9.5, "mean_absolute_difference_in_changes_between_members_as_percent_of_their_mean_size": 21.3}, "LDA against r²SCAN+rVV10": {"on_each_member's_sign": {"agree": 4, "disagree": 0}, "on_each_pair's_order": {"agree": 4, "disagree": 1, "too_close_to_tell": 1}, "mean_difference": -4.23, "mean_absolute_difference_as_percent_of_the_mean_size": 39.6, "mean_absolute_difference_in_changes_between_members_as_percent_of_their_mean_size": 108.6}}}, {"quantity": "the permittivity between fields of ±1 MV/cm along the most polarisable axis", "methods_and_checks": [{"for": ["n = 0"], "about": "DFT in VASP at 0 K, in small ordered cells, from structures that the learned potential PET-MAD proposed. Each functional has its own relaxations. Of the checks against measurements that bear on such cells, r²SCAN+rVV10 passed none and missed 1, as the members' records say."}, {"for": ["n = 1 in 8 formula units, Ba₇LaTi₇GaO₂₄", "n = 2 in 8 formula units, Ba₆La₂Ti₆Ga₂O₂₄", "n = 4 in 8 formula units, Ba₄La₄Ti₄Ga₄O₂₄"], "about": "DFT in VASP at 0 K, in small ordered cells, from structures that the learned potential PET-MAD proposed. Each functional has its own relaxations. Of the checks against measurements that bear on such cells, r²SCAN+rVV10 passed none and missed 1, as the members' records say. A doped cell is one arrangement in one shape of cell, either of which can decide the sign of a change."}], "members": [{"member": "n = 0", "note": "The field switches it in the LDA. Its own record lists a doubt.", "r²SCAN+rVV10": 53.4, "PBEsol": 66.4, "LDA": 259.0}, {"member": "n = 1 in 8 formula units, Ba₇LaTi₇GaO₂₄", "note": "The field switches it in every functional. Its own record lists a doubt.", "r²SCAN+rVV10": 226.0, "PBEsol": 230.0, "LDA": 199.0}, {"member": "n = 2 in 8 formula units, Ba₆La₂Ti₆Ga₂O₂₄", "note": "As the cell repeats, its added La and Ga atoms form endless rows of sites under 4 Å apart. The field switches it in every functional. Its own record lists a doubt.", "r²SCAN+rVV10": 183.0, "PBEsol": 192.0, "LDA": 167.0}, {"member": "n = 4 in 8 formula units, Ba₄La₄Ti₄Ga₄O₂₄", "note": "As the cell repeats, its added La and Ga atoms form an endless network of sites under 4 Å apart. Its own record lists a doubt.", "r²SCAN+rVV10": 72.1, "PBEsol": 75.4, "LDA": 60.4}], "agreement": {"margin": 6.0, "all methods": {"on_each_member's_sign": {"agree": 4, "disagree": 0}, "on_each_pair's_order": {"agree": 3, "disagree": 3}}, "PBEsol against r²SCAN+rVV10": {"on_each_member's_sign": {"agree": 4, "disagree": 0}, "on_each_pair's_order": {"agree": 6, "disagree": 0}, "mean_difference": 7.33, "mean_absolute_difference_as_percent_of_the_mean_size": 5.5, "mean_absolute_difference_in_changes_between_members_as_percent_of_their_mean_size": 5.4}, "LDA against r²SCAN+rVV10": {"on_each_member's_sign": {"agree": 4, "disagree": 0}, "on_each_pair's_order": {"agree": 3, "disagree": 3}, "mean_difference": 37.7, "mean_absolute_difference_as_percent_of_the_mean_size": 48.7, "mean_absolute_difference_in_changes_between_members_as_percent_of_their_mean_size": 111.7}}}, {"quantity": "the gap, in eV", "methods_and_checks": [{"for": ["n = 0"], "about": "DFT in VASP at 0 K, in small ordered cells, from structures that the learned potential PET-MAD proposed. Each functional has its own relaxations, but for the hybrids and any G₀W₀, which are on the r²SCAN+rVV10 structures. Of the checks against measurements that bear on such cells, HSE06 passed 1 and missed none, as the members' records say."}, {"for": ["n = 1 in 8 formula units, Ba₇LaTi₇GaO₂₄", "n = 2 in 8 formula units, Ba₆La₂Ti₆Ga₂O₂₄", "n = 4 in 8 formula units, Ba₄La₄Ti₄Ga₄O₂₄"], "about": "DFT in VASP at 0 K, in small ordered cells, from structures that the learned potential PET-MAD proposed. Each functional has its own relaxations, but for the hybrids and any G₀W₀, which are on the r²SCAN+rVV10 structures. Of the checks against measurements that bear on such cells, HSE06 passed 1 and missed none, as the members' records say. A doped cell is one arrangement in one shape of cell, either of which can decide the sign of a change."}], "members": [{"member": "n = 0", "note": "Its own record lists a doubt.", "r²SCAN+rVV10": 2.75, "PBEsol": 2.32, "LDA": 2.13, "HSE06": 3.87, "dielectric-dependent hybrid": 3.88, "G₀W₀": 4.3}, {"member": "n = 1 in 8 formula units, Ba₇LaTi₇GaO₂₄", "note": "Its own record lists a doubt.", "r²SCAN+rVV10": 2.63, "PBEsol": 2.24, "LDA": 2.06, "HSE06": 3.76, "dielectric-dependent hybrid": 3.75}, {"member": "n = 2 in 8 formula units, Ba₆La₂Ti₆Ga₂O₂₄", "note": "As the cell repeats, its added La and Ga atoms form endless rows of sites under 4 Å apart. Its own record lists a doubt.", "r²SCAN+rVV10": 2.48, "PBEsol": 2.12, "LDA": 1.95, "HSE06": 3.61, "dielectric-dependent hybrid": 3.61}, {"member": "n = 4 in 8 formula units, Ba₄La₄Ti₄Ga₄O₂₄", "note": "As the cell repeats, its added La and Ga atoms form an endless network of sites under 4 Å apart. Its own record lists a doubt.", "r²SCAN+rVV10": 2.85, "PBEsol": 2.49, "LDA": 2.45, "HSE06": 4.03, "dielectric-dependent hybrid": 4.09}], "agreement": {"margin": 0.02, "all methods": {"on_each_member's_sign": {"agree": 4, "disagree": 0}, "on_each_pair's_order": {"agree": 6, "disagree": 0}}, "PBEsol against r²SCAN+rVV10": {"on_each_member's_sign": {"agree": 4, "disagree": 0}, "on_each_pair's_order": {"agree": 6, "disagree": 0}, "mean_difference": -0.385, "mean_absolute_difference_as_percent_of_the_mean_size": 14.4, "mean_absolute_difference_in_changes_between_members_as_percent_of_their_mean_size": 19.5}, "LDA against r²SCAN+rVV10": {"on_each_member's_sign": {"agree": 4, "disagree": 0}, "on_each_pair's_order": {"agree": 6, "disagree": 0}, "mean_difference": -0.53, "mean_absolute_difference_as_percent_of_the_mean_size": 19.8, "mean_absolute_difference_in_changes_between_members_as_percent_of_their_mean_size": 56.9}, "HSE06 against r²SCAN+rVV10": {"on_each_member's_sign": {"agree": 4, "disagree": 0}, "on_each_pair's_order": {"agree": 6, "disagree": 0}, "mean_difference": 1.14, "mean_absolute_difference_as_percent_of_the_mean_size": 42.6, "mean_absolute_difference_in_changes_between_members_as_percent_of_their_mean_size": 14.6}, "dielectric-dependent hybrid against r²SCAN+rVV10": {"on_each_member's_sign": {"agree": 4, "disagree": 0}, "on_each_pair's_order": {"agree": 6, "disagree": 0}, "mean_difference": 1.15, "mean_absolute_difference_as_percent_of_the_mean_size": 43.1, "mean_absolute_difference_in_changes_between_members_as_percent_of_their_mean_size": 29.3}}}]}